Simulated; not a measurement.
{"formula": "Sr2Mn2O5", "space_group": "Cmmm", "property": "electric field gradients and quadrupole couplings", "method": {"name": "r²SCAN+U (U = 1.7 eV on Mn)", "program": "dft", "known_error": "In our tests on 74 crystals, none a known magnet or with a U, 83 quadrupole couplings lay typically 10% from the measured ones, but small ones can be far off, and in four salts with nearly degenerate d orbitals Fe's Mössbauer splittings were mostly 1.6 to 3 times too large."}, "notes": ["The gradients are for atoms at rest. Vzz is the tensor's principal value of largest size. A coupling is the size of eQVzz/h, for the isotope's tabulated quadrupole moment Q (Stone, IAEA, INDC(NDS)-0833, 2021). A site's number counts its element's sites in the structure's order.", "The gradients are those of the magnetic state, whose order, uneven filling of the orbitals or slight distortion can give a site a gradient or an asymmetry that the structure's symmetry forbids. Where it makes a site's atoms differ, the largest is given. An NQR line leaves out the hyperfine field of that order, which would split it.", "The remaining notes are on the crystal's structure and ground state.", "In our tests on oxides, the gap in r²SCAN with a U missed measured ones by 0.5 eV on average, and was about as often too wide as too narrow.", "r²SCAN+U can choose the wrong magnetic order, or give one to a crystal that really has none."], "caution": "Some of these results are doubtful; see the notes after them.", "structure": {"cell": {"a": 7.709, "b": 8.257, "c": 3.65}, "sites": [["Sr", "4e", 0.25, 0.25, 0], ["Mn", "2c", 0.5, 0, 0.5], ["Mn", "2d", 0, 0, 0.5], ["O", "2a", 0, 0, 0], ["O", "4h", 0.257, 0, 0.5], ["O", "4j", 0, 0.2732, 0.5]], "relaxed_in": "r²SCAN+U (U = 1.7 eV on Mn)", "starting_structure": "a calculated one from the Materials Project"}, "values": {"sites": {"Sr": {"Vzz_1e21_V_per_m2": 5.3, "asymmetry": 0.37, "isotope": "87Sr", "quadrupole_coupling_size_MHz": 39.1, "highest_NQR_line_MHz": 6.45}, "Mn1": {"Vzz_1e21_V_per_m2": 13.6, "asymmetry": 0.25, "Vzz_axis": "along c", "isotope": "55Mn", "quadrupole_coupling_size_MHz": 109, "highest_NQR_line_MHz": 32.2}, "Mn2": {"Vzz_1e21_V_per_m2": 2.65, "asymmetry": 0.74, "Vzz_axis": "along a (towards a neighbouring O)", "isotope": "55Mn", "quadrupole_coupling_size_MHz": 21.2, "highest_NQR_line_MHz": 5.85}, "O1": {"Vzz_1e21_V_per_m2": 7.46, "asymmetry": 0.41, "isotope": "17O", "quadrupole_coupling_size_MHz": 4.62, "highest_NQR_line_MHz": 1.34}, "O2": {"Vzz_1e21_V_per_m2": 7.68, "asymmetry": 0.55, "isotope": "17O", "quadrupole_coupling_size_MHz": 4.75, "highest_NQR_line_MHz": 1.36}, "O3": {"Vzz_1e21_V_per_m2": 6.19, "asymmetry": 1.0, "isotope": "17O", "quadrupole_coupling_size_MHz": 3.83, "highest_NQR_line_MHz": 1.01}}}, "ground_state": {"method": "r²SCAN+U", "program": "dft", "energy_above_hull_meV_per_atom": 66, "magnetic_order": "antiferromagnetic"}, "notes_on_the_results": {"notes": ["By Löwdin's projections, Mn1's d orbitals hold 5.13 electrons, and dxy + dx²−y² − (dxz + dyz)/2 − dz² is −0.18, with z along the axis of Vzz; Mn2's d orbitals hold 5.05 electrons, and dxy + dx²−y² − (dxz + dyz)/2 − dz² is +0.10, with z along the axis of Vzz. These counts move charge from anions to cations, so they compare only between sites with like neighbours, and to about 0.03 electron. A positive imbalance makes Vzz more positive, but uneven p orbitals, which aren't counted, often outweigh it.", "Where the asymmetry is near 1, Vzz's sign and axis say little.", "The remaining notes are on the crystal's structure and ground state.", "The crystal lies 66 meV per atom above another structure of this formula, a measured one (COD 1001352) in space group Pbam.", "The electrons with a U may settle in several states, and this is the lowest that a search found in this cell."]}, "run_times": {"this_property": ["r²SCAN+U single point with electric field gradients (18 atoms, 192 k-points, spin-polarised): 19 s on 16 vCPUs (Intel Xeon).", "r²SCAN+U single point (18 atoms, 192 k-points, spin-polarised): 22 s on 16 vCPUs (Intel Xeon).", "Together these used 11 vCPU-minutes."]}}